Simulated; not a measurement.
{"formula": "Ag2Cu2TiS4", "space_group": "I-42m", "property": "Pockels effect", "method": {"name": "r²SCAN perturbation theory for χ⁽²⁾, the Raman tensors, the Born charges and the vibrations at Γ, in a clamped cell at 0 K and at low optical frequency", "program": "The DFT code, with our own scripts for combining those by Veithen, Gonze and Ghosez's formula", "known_error": "In our tests on ten bulk crystals with gaps over 1.5 eV in r²SCAN, a main entry was typically 16% from the measured one and 0.6 to 1.3 times it, but three or four times off against films of AlN and GaN, and other entries were rougher."}, "notes": ["r is in Voigt's notation, with x, y and z along a, b and c. Symmetry gives the entries that aren't listed, and all change sign in the inverted crystal.", "Each largest value is over all polarisations of the light and directions of the field. The field's sense, which isn't given, is the one that makes r positive, and its parts' signs follow that.", "A field E changes the refractive index n by −n³rE/2.", "Copper's filled 3d levels lie too high in r²SCAN, which often makes the gap far too narrow, so the electrons' response may be several times too large.", "A direction in square brackets is a lattice vector's.", "The remaining notes are on the crystal's structure and ground state.", "r²SCAN puts Cu's and Ag's filled d levels too high, so such a compound's gap is typically 0.6 to 1.1 eV too narrow, and can close."], "structure": {"cell": {"a": 5.528, "c": 11.691}, "sites": [["Ag", "4e", 0, 0, 0.2545], ["Cu", "4c", 0, 0.5, 0], ["Ti", "2a", 0, 0, 0], ["S", "8i", 0.2453, 0.2453, 0.107]], "relaxed_in": "r²SCAN", "starting_structure": "a calculated one, made by putting other elements into a structure from the Materials Project or the Crystallography Open Database and relaxing it with the learned potential PET-OMat"}, "values": {"largest_r_pm_per_V": 2.3, "largest_n3r_pm_per_V": 46.9, "largest_n3r_over_the_permittivity_along_the_field_pm_per_V": 5.85, "of_the_largest_r": {"light_polarised": "along [110]", "field": "along c", "electrons_part_pm_per_V": 3.01, "ions_part_pm_per_V": -0.71, "clamped_permittivity_along_the_field": 8.03, "vibrations_that_give_most": [{"frequency_cm-1": 179, "part_pm_per_V": -0.61, "kinetic_energy": "43% on Ti, 29% on S, 18% on Ag and 11% on Cu"}, {"frequency_cm-1": 420, "part_pm_per_V": -0.22, "kinetic_energy": "60% on S and 39% on Ti"}]}, "r_pm_per_V": {"r63": -2.3, "r41": -1.11}, "electrons_parts_pm_per_V": {"r63": -3.01, "r41": -3.18}, "ions_parts_pm_per_V": {"r63": 0.71, "r41": 2.06}, "refractive_indices_for_light_polarised": {"across c": 2.732, "along c": 2.659}}, "ground_state": {"method": "r²SCAN", "program": "dft", "energy_above_hull_meV_per_atom": 0, "magnetic_order": "none"}, "notes_on_the_results": {"notes": ["The electrons' response keeps r²SCAN's own gap, which is about 1.8 eV on its k-mesh, though a mesh can miss the band edges. The cell is clamped, as above its acoustic resonances, so the part that a piezoelectric strain adds is left out.", "The product n³r is largest for about the same light and field as r.", "The ratio of n³r to the clamped permittivity along the field is largest for about the same light and field as r."]}, "run_times": {"this_property": ["r²SCAN DFPT Raman tensors and χ⁽²⁾ with their ground state (9 atoms, 4×4×4 k-mesh, 6×6×6 k-mesh for the density and further k-points of its own for the field's response): 37 s on 16 vCPUs (AMD EPYC).", "r²SCAN DFPT Γ-point phonons, permittivity and Born charges with their ground state (9 atoms, 75 k-points, further k-points of its own for the field's response): 24 s on 16 vCPUs (AMD EPYC).", "Together these used 16 vCPU-minutes."]}}